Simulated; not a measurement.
{"formula": "Ca3VCl8", "space_group": "R-3m", "property": "orbital make-up of the electronic states", "method": {"name": "r²SCAN+U+rVV10 (U = 1 eV on V), with Löwdin's projections of the states", "program": "our DFT code", "known_error": "In our tests on eleven compounds of Cr to Ni, VASP's U, which acts on other orbitals than our DFT code's, gave the d states 1 to 9 points more of the valence edge, in one made the lowest empty state another band's, and moved the d states' centre up by up to 0.4 eV and the anion's p down by up to 0.6 in the five where those were compared, while another choice of orbitals often changes a share by 10 to 60% of itself."}, "notes": ["Our DFT code projects the states on free atoms' orbitals, made orthogonal by Löwdin's method, and our own script averages over energy, so counts and shares are approximate.", "A shell's centre is the mean energy of the middle 80% of its filled states, over all its element's atoms, and its marks are the means around their 10% and 90% points. Its count includes its share of the bonds, so a formally empty shell has one too.", "Energies are from the valence-band top, and states are counted down to −17 eV. A shell may have gaps between its marks, so its centre is a mean and needn't be a level. Weight in a distant band can pull a mark far out, and the centre too.", "The U lowers the filled states of the shell that it acts on and raises the empty ones, so these figures depend on its size.", "The shares of the highest filled and the lowest empty state are means over any states that are degenerate with them. Those within 0.3 eV can differ, since a flatter band nearby can outweigh that state.", "The rest of the states lies in shells that aren't named, such as most elements' outer s, or in no orbital, as between the atoms. Most metals' empty p shells aren't projected on, so their neighbours' counts and shares take in part of that weight.", "The empty d shell of Ca is projected on for the shares, and not for the counts.", "The d shell of Ca is wide enough to take in part of the neighbours' states, so its weight in the filled states can be too high.", "The remaining notes are on the crystal's structure and ground state.", "In our tests on five chlorides and bromides, the gap in r²SCAN with a U was up to 1.5 eV too narrow.", "r²SCAN+U+rVV10 can choose the wrong magnetic order, or give one to a crystal that really has none."], "caution": "The crystal's structure or ground state is in some doubt; see the notes after the results.", "structure": {"cell": {"a": 7.927, "c": 17.194}, "sites": [["Ca", "9d", 0.5, 0, 0.5], ["V", "3b", 0, 0, 0.5], ["Cl", "6c", 0, 0, 0.2489], ["Cl", "18h", 0.1552, 0.8448, 0.5805]], "relaxed_in": "r²SCAN+U+rVV10 (U = 1 eV on V)", "starting_structure": "a calculated one from the Alexandria database"}, "values": {"filled_shells": {"V 3d": {"electrons_per_atom": 3.6, "centre_eV": -0.75, "lower_mark_eV": -3.9, "upper_mark_eV": 0.0}, "Cl 3p": {"electrons_per_atom": 5.7, "centre_eV": -3.37, "lower_mark_eV": -4.3, "upper_mark_eV": -2.5}}, "shares_within_0.3_eV_of_the_valence_band_top_percent": {"V 3d": 88, "Cl 3p": 10, "Ca 3d": 1, "the rest": 1}, "shares_within_0.3_eV_of_the_conduction_band_bottom_percent": {"V 3d": 78, "Cl 3p": 10, "Ca 3d": 5, "the rest": 7}, "shares_of_the_highest_filled_state_percent": {"V 3d": 87, "Cl 3p": 12, "the rest": 1}, "shares_of_the_lowest_empty_state_percent": {"V 3d": 75, "Cl 3p": 7, "Ca 3d": 7, "the rest": 10}}, "ground_state": {"method": "r²SCAN+U+rVV10", "program": "our DFT code", "energy_above_hull_meV_per_atom": 41, "magnetic_order": "antiferromagnetic", "kind_of_order_is_decided_in_this_method": false}, "notes_on_the_results": {"notes": ["The remaining notes are on the crystal's structure and ground state.", "The magnetic order is undecided, since the lowest states are too close to rank with confidence. The spins lie 7.3 Å or more apart and hardly couple, so they would be paramagnetic at all but the lowest temperatures.", "The gap depends on the order: in r²SCAN+U+rVV10 and on the same k-points, another state, with a net moment of 3.0 μB per formula unit, has a gap that is 0.10 eV narrower."]}, "run_times": {"this_property": ["Our DFT code, r²SCAN+U+rVV10 single point with density of states, 2 runs (24 atoms, 48 k-points, 336-point k-mesh for the density of states, spin-polarised): 2.0 to 2.3 min each on 16 vCPUs (Intel Xeon).", "Of these, the runs added for the analysis of the shells (methods run: r²SCAN+U+rVV10) used 37 vCPU-minutes.", "Of these, the runs added for the analysis of the band edges (methods run: r²SCAN+U+rVV10) used 32 vCPU-minutes.", "A calculation may also rest on runs that weren't added for it."]}}